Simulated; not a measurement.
{"formula": "BaGeTeO6", "space_group": "P312", "property": "Pockels effect", "method": {"name": "r²SCAN perturbation theory for χ⁽²⁾, the Raman tensors, the Born charges and the vibrations at Γ, in a clamped cell at 0 K and at low optical frequency", "program": "The DFT code, with our own scripts for combining those by Veithen, Gonze and Ghosez's formula", "known_error": "In our tests on ten bulk crystals with gaps over 1.5 eV in r²SCAN, a main entry was typically 16% from the measured one and 0.6 to 1.3 times it, but three or four times off against films of AlN and GaN, and other entries were rougher."}, "notes": ["r is in Voigt's notation, with x along a and z along c. Symmetry gives the entries that aren't listed, and all change sign in the inverted crystal.", "Each largest value is over all polarisations of the light and directions of the field. The field's sense, which isn't given, is the one that makes r positive, and its parts' signs follow that.", "A field E changes the refractive index n by −n³rE/2.", "The values leave out spin–orbit coupling.", "The remaining notes are on the crystal's structure and ground state.", "The gap in r²SCAN is typically 20 to 30% too narrow, by our tests."], "structure": {"cell": {"a": 5.11, "c": 5.848}, "sites": [["Ba", "1a", 0, 0, 0], ["Ge", "1d", "1/3", "2/3", 0.5], ["Te", "1f", "2/3", "1/3", 0.5], ["O", "6l", 0.0039, 0.3885, 0.6856]], "relaxed_in": "r²SCAN", "starting_structure": "a calculated one, made by putting other elements into a structure from the Materials Project or the Crystallography Open Database and relaxing it with the learned potential PET-OMat"}, "values": {"largest_r_pm_per_V": 0.82, "largest_n3r_pm_per_V": 5.04, "largest_n3r_over_the_permittivity_along_the_field_pm_per_V": 0.47, "of_the_largest_r": {"light_polarised": "at θ = 76° from z and φ = 0° from x", "field": "at θ = 90° from z and φ = 90° from x", "electrons_part_pm_per_V": 0.39, "ions_part_pm_per_V": 0.43, "clamped_permittivity_along_the_field": 10.6, "vibrations_that_give_most": [{"frequency_cm-1": 316, "part_pm_per_V": 0.28, "kinetic_energy": "82% on O and 11% on Ge"}, {"frequency_cm-1": 93, "part_pm_per_V": 0.27, "kinetic_energy": "68% on Ba, 13% on Te and 11% on O"}, {"frequency_cm-1": 520, "part_pm_per_V": -0.25, "kinetic_energy": "89% on O"}]}, "r_pm_per_V": {"r22": 0.77, "r41": 0.2}, "electrons_parts_pm_per_V": {"r22": 0.42, "r41": 0.0}, "ions_parts_pm_per_V": {"r22": 0.35, "r41": 0.2}, "refractive_indices_for_light_polarised": {"across c": 1.839, "along c": 1.725}}, "ground_state": {"method": "r²SCAN", "program": "dft", "energy_above_hull_meV_per_atom": 0, "magnetic_order": "none"}, "notes_on_the_results": {"notes": ["The electrons' response keeps r²SCAN's own gap, which is about 4.0 eV on its k-mesh, though a mesh can miss the band edges. The cell is clamped, as above its acoustic resonances, so the part that a piezoelectric strain adds is left out.", "The product n³r is largest for about the same light and field as r.", "The ratio of n³r to the clamped permittivity along the field is largest for about the same light and field as r."]}, "run_times": {"this_property": ["r²SCAN DFPT Raman tensors and χ⁽²⁾ with their ground state (9 atoms, 3×3×3 k-mesh, 4×4×4 k-mesh for the density and further k-points of its own for the field's response): 18 s on 16 vCPUs (AMD EPYC).", "r²SCAN DFPT Γ-point phonons, permittivity and Born charges with their ground state (9 atoms, 81 k-points, further k-points of its own for the field's response): 20 s on 16 vCPUs (AMD EPYC).", "Together these used 10 vCPU-minutes."]}}